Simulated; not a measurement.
{"formula": "KLa5C2Cl10", "space_group": "P2_1/c", "property": "Bader charges", "method": {"name": "r²SCAN+rVV10, with Bader's analysis of the density", "program": "our DFT code", "known_error": "In our tests on over 100 crystals, our DFT code's and VASP's mean charges of an element differed by 0.01 e in the median, and by about 0.3 e at most, in perchlorates, where our DFT code's match a calculation with all the electrons."}, "notes": ["A Bader charge is not an oxidation state: in a salt it's usually smaller, and in an alloy it also counts how the atoms share the space.", "Our own script averages the atoms' charges, and gives any maximum of the density on a bond between two like atoms of a non-metal or metalloid to those atoms.", "The remaining notes are on the crystal's structure and ground state.", "The gap of a halide in r²SCAN+rVV10 is typically 25 to 35% too narrow, by our tests."], "values": {"mean_charges_e": {"K": 0.87, "La": 1.91, "C": -1.34, "Cl": -0.78}, "mean_basin_volumes_Å3": {"K": 20.7, "La": 21.5, "C": 15.5, "Cl": 31.1}}, "structure": {"cell": {"a": 8.531, "b": 15.013, "c": 17.041, "beta": 119.6}, "sites": [["K", "4e", 0.016, 0.0511, 0.2638], ["La", "4e", 0.0351, 0.2329, 0.9579], ["La", "4e", 0.3247, 0.0577, 0.5769], ["La", "4e", 0.3357, 0.0316, 0.0846], ["La", "4e", 0.3816, 0.2432, 0.2314], ["La", "4e", 0.4138, 0.7399, 0.4409], ["C", "4e", 0.3357, 0.1887, 0.0816], ["C", "4e", 0.3318, 0.2132, 0.5819], ["Cl", "4e", 0.0097, 0.547, 0.5902], ["Cl", "4e", 0.0115, 0.7251, 0.3766], ["Cl", "4e", 0.0435, 0.5818, 0.0685], ["Cl", "4e", 0.238, 0.738, 0.2434], ["Cl", "4e", 0.259, 0.2218, 0.3724], ["Cl", "4e", 0.2929, 0.0726, 0.737], ["Cl", "4e", 0.3355, 0.5521, 0.4174], ["Cl", "4e", 0.3309, 0.5696, 0.9325], ["Cl", "4e", 0.3441, 0.6827, 0.5891], ["Cl", "4e", 0.3914, 0.0537, 0.2682]], "relaxed_in": "r²SCAN+rVV10", "starting_structure": "a measured one from the Crystallography Open Database"}, "ground_state": {"method": "r²SCAN+rVV10", "program": "our DFT code", "energy_above_hull_meV_per_atom": 0, "magnetic_order": "none"}, "run_times": {"this_property": ["Our DFT code, r²SCAN+rVV10 single point with Bader charges (72 atoms, 24 k-points): 2.5 min on 16 vCPUs (Intel Xeon)."]}}